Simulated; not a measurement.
{"formula": "Ba3ZrF10", "space_group": "Cmcm", "property": "large polarons", "method": {"name": "r²SCAN, by Fröhlich's model and Feynman's solution of it, from the band masses, the Born charges and the vibrations at Γ", "program": "dft", "known_error": "In our tests on six simple semiconductors and halides, the electrons' coupling lay within 20% of the value that follows from measurements in five (listed by Devreese, arXiv:cond-mat/0004497) and was half of it in CuCl (whose measured phonon we took from memory), and holes, edges of d or f bands and compounds of Pb, Bi or Po weren't tested."}, "notes": ["Masses are in electron masses, at the polar phonons' energy from each band edge, and α is the Fröhlich coupling. The model leaves out short-range forces, which can trap a carrier whatever its α.", "Here k is in the reciprocal vectors of the cell that is given.", "The remaining notes are on the crystal's structure and ground state.", "The gap of a halide in r²SCAN is typically 25 to 35% too narrow, by our tests."], "caution": "Some of these results are doubtful; see the notes after them.", "structure": {"cell": {"a": 10.989, "b": 13.303, "c": 6.093}, "sites": [["Ba", "4c", 0, 0.1116, 0.25], ["Ba", "8g", 0.2139, 0.3882, 0.25], ["Zr", "4c", 0, 0.6795, 0.25], ["F", "8e", 0.1386, 0, 0], ["F", "8f", 0, 0.3979, 0.0404], ["F", "8g", 0.1628, 0.5955, 0.25], ["F", "16h", 0.1171, 0.2313, 0.5399]], "relaxed_in": "r²SCAN", "starting_structure": "a calculated one from the Materials Project"}, "values": {"electron_frohlich_coupling": 21.6, "electron_polaron_binding_meV": null, "electron_polaron_mass_m_e": null, "hole_frohlich_coupling": null, "hole_polaron_binding_meV": null, "hole_polaron_mass_m_e": null, "mean_longitudinal_polar_phonon_meV": 39}, "ground_state": {"method": "r²SCAN", "program": "dft", "energy_above_hull_meV_per_atom": 3, "magnetic_order": "none"}, "notes_on_the_results": {"notes": ["ε∞ is 2.45 and ε₀ is 10.8, and 1/ε∞ − 1/ε₀, as a mean over directions, is 0.313. The longitudinal polar modes that screen most lie between 17 and 63 meV. One mean stands for them only roughly.", "Electrons, at the zone-boundary point k = (0, 1, 0): the conductivity mass is 11, and α uses ⟨√m⟩² = 13. Summed over the polar modes, α is 21.62, and with a mean phonon of 40 meV the length √(ħ/2mω) is 2.7 Å. The polaron is bound by 2080 meV, and its mass is 74000. With the band's anisotropy, the coupling is taken to add to the polaron's mass as α = 24.70 would in a round band. By direction and band, the masses run from about 7.0 to 25 or more, so one mass stands for them only roughly. The polaron's binding and mass count as no value, since so strongly coupled a carrier may well trap itself and hop, which a large polaron's model doesn't describe.", "Holes, at the zone-boundary point k = (0, 1, 0): the conductivity mass is 7.3, and α uses ⟨√m⟩² = 9.6. Summed over the polar modes, α is 18.65, and with a mean phonon of 40 meV the length √(ħ/2mω) is 3.2 Å. The polaron is bound by 1570 meV, and its mass is 25000. With the band's anisotropy, the coupling is taken to add to the polaron's mass as α = 20.84 would in a round band. By direction and band, the masses run from about 5.4 to 22 or more, so one mass stands for them only roughly. The polaron's binding and mass are unsure, since so strongly coupled a carrier may well trap itself and hop, which a large polaron's model doesn't describe. None of these numbers for the holes counts as a value, since in r²SCAN another valley at a point near k = (0.24, 0, 0), or a flat stretch of the band, lies within 0.05 eV of their edge, and the model leaves that out."]}, "run_times": {"this_property": ["r²SCAN DFPT Γ-point phonons, permittivity and Born charges with their ground state (28 atoms, 24 k-points, further k-points of its own for the field's response): 1.9 min on 16 vCPUs (Intel Xeon).", "r²SCAN single point with band energies (28 atoms, 24 k-points, bands at 56 k-points): 22 s on 16 vCPUs (Intel Xeon).", "r²SCAN single point with band energies, 2 runs (28 atoms, 24 k-points, bands at 7 k-points): 13 to 18 s each on 4 vCPUs (Intel Xeon).", "Together these used 38 vCPU-minutes."]}}